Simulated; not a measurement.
{"formula": "Sn2TeS3", "space_group": "C2/m", "property": "point defect", "of": {"defect": "F on Te's site"}, "method": {"name": "DD-RSH-CAM supercell at one k-point, with the atoms held where r²SCAN+rVV10 left them after a search in PBEsol, and corrected for its size", "program": "VASP 6.6.1, with our DFT code for the band gap and the permittivities, and pydefect 0.10.1 for the correction", "known_error": "Seventeen donors' levels were 0.19 eV from measured ones on average, but the six deeper than 0.1 eV were 0.4 off and the worst 1.7."}, "notes": ["Charges from +1 to −1 were calculated, in a supercell of 48 atoms whose images lie 11.8 Å apart. There, at one mean-value k-point, away from Γ, VASP relaxed ten defect structures with PBEsol, and then, with r²SCAN+rVV10, the best at each charge that the defect held. A relaxation stops, often at its first step in the second functional, once it is predicted to gain under 4 meV more in the first or 8 meV in the second, and that gain is counted. One that runs out of steps may have up to 50 meV left. The size correction (after Kumagai and Oba) uses a static permittivity of 8 to 20 by axis.", "Only the nearest neighbours are listed, so longer bonds may be left out.", "A shallow level's depth isn't the hybrid's own, since the model takes its mass and permittivity from the study in r²SCAN.", "The remaining notes are on the crystal's structure and ground state.", "Without spin–orbit coupling, a narrow gap in r²SCAN+rVV10 of a compound of Sb, Te, Hg or Tl can be too wide as well as too narrow."], "caution": "Some of these results are doubtful; see the notes after them.", "values": {"host_band_gap_eV": 1.23, "stable_charges": [1, 0], "further_charges_may_be_stable": true, "transition_levels": [{"charges": "+1/0", "above_valence_band_eV": 1.2, "below_conduction_band_eV": 0.03, "kind": "shallow donor"}]}, "structure": {"cell": {"a": 12.514, "b": 7.539, "c": 9.026, "beta": 133.59}, "sites": [["Sn", "4g", 0, 0.2456, 0], ["Sn", "4i", 0.2509, 0, 0.4963], ["Te", "4i", 0.4339, 0, 0.1658], ["S", "4i", 0.0287, 0, 0.8306], ["S", "8j", 0.2196, 0.2469, 0.6673]], "relaxed_in": "r²SCAN+rVV10", "starting_structure": "a calculated one from the Open Quantum Materials Database"}, "ground_state": {"method": "r²SCAN+rVV10", "program": "our DFT code", "energy_above_hull_meV_per_atom": 40, "magnetic_order": "none"}, "notes_on_the_results": {"notes": ["VASP then ran DD-RSH-CAM on two of the defect's structures and on the perfect cell, with the atoms held. Those are the states that were stable in r²SCAN or might become so, and the hybrid hasn't tested any other charge. The valence-band top is the perfect cell's highest level, moved by r²SCAN's step from its k-point to the true top, and the gap of 1.2 eV is DD-RSH-CAM's by our DFT code. These values leave out spin–orbit coupling, which hardly changes the ground state's gap. DD-RSH-CAM's share of exact exchange falls from 100% at short range to 11% at long range, which is the inverse of the crystal's electronic permittivity, and is half way between at 0.4 Å.", "As the Fermi level rises through the gap, the defect's charge goes from +1 to 0. (+1/0) is shallow: no deeper state of its electron was found, and a hydrogen-like model with a calculated band mass of 0.44 free-electron masses binds it by roughly 0.028 eV. No negative state was found to be stable in the gap.", "Counting from the valence-band top, the study from r²SCAN+rVV10's energies, in HSE06's gap of 1.1 eV, has (+1/0) shallow, about 0.028 eV from the conduction-band bottom by a hydrogen-like model.", "At a charge of +1, it has 3 Sn at 2.29 to 2.54 Å, where Te had 3 Sn at 2.88 Å, and lies 1.2 Å off the site.", "In DD-RSH-CAM some of the charge is in a band at a charge of 0, so that state is left out.", "At a charge of −1 the extra electrons spread widely from each of the search's usual starting structures that settled in PBEsol, whose conduction band lies too low. So four distorted starting structures were relaxed again at a k-point where that band lies 0.64 eV higher. None gave a settled structure with those electrons localised in the gap. A DX centre isn't ruled out.", "These further numbers aren't settled. A state at a charge of 0 isn't counted, since some of the charge is in a band. If it is counted, then by DD-RSH-CAM's own states, at +1 and 0, (+1/0) lies 0.21 eV below the conduction-band bottom. The energy of so spread an electron depends on the cell. At its one k-point, the perfect crystal's lowest empty level lies 0.04 eV above the conduction-band bottom, and the electron gains up to 0.20 eV by exchange with itself.", "The remaining notes are on the crystal's structure and ground state.", "The crystal's relaxation moved far from the starting structure.", "The crystal's relaxation began in space group P-1 with 12 atoms in the primitive cell, and ended within 0.03 Å of the higher symmetry of space group C2/m."]}, "run_times": {"this_property": ["Our DFT code, r²SCAN DFPT permittivity and Born charges with their ground state (12 atoms, 80 k-points, further k-points of its own for the field's response): 50 s on 16 vCPUs (AMD EPYC).", "Our DFT code, RPA@r²SCAN dielectric matrix at one q-point with its ground state (12 atoms, 2 k-points, 1,286 empty bands, 150 eV screening cutoff): 14 s on 16 vCPUs (AMD EPYC).", "Our DFT code, DD-RSH-CAM single point (12 atoms, 4×4×4 k-mesh): 1.9 min on 32 vCPUs (Intel Xeon).", "Our DFT code, DD-RSH-CAM's screened stand-in single point with band energies (12 atoms, 4×4×4 k-mesh, bands at 4 k-points): 5.3 min on 32 vCPUs (Intel Xeon).", "Our DFT code, r²SCAN single point (12 atoms, 36 k-points): 10 s on 4 vCPUs (AMD EPYC).", "Our DFT code, r²SCAN single point (12 atoms, 5×5×5 k-mesh): 8 s on 16 vCPUs (AMD EPYC).", "Our DFT code, r²SCAN single point with band energies, 2 runs (12 atoms, 80 k-points): 12 s (bands at 53 k-points) and 18 s (bands at 247 k-points) on 16 vCPUs (AMD EPYC).", "Our DFT code, r²SCAN single point with band energies (12 atoms, 4×4×4 k-mesh, bands at 4 k-points): 14 s on 4 vCPUs (AMD EPYC).", "Our DFT code, HSE06 single point with band energies (12 atoms, 4×4×4 k-mesh, bands at 4 k-points): 2.6 min on 32 vCPUs (Intel Xeon).", "Our DFT code, r²SCAN DFPT Γ-point phonons, permittivity and Born charges with their ground state (12 atoms, 80 k-points, further k-points of its own for the field's response): 73 s on 16 vCPUs (AMD EPYC).", "pydefect, finite-size charge corrections, 10 runs: 2 to 3 s each on 4 vCPUs, summing to 21 s.", "Its runs, timed or not, include those on the perfect crystal, and the semilocal search for the defect's structures."]}}